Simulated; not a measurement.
{"conductor": "CoSi2 (fluorite)", "space_group": "Fm-3m (225)", "shape": "a free-standing (100) film with both faces ending in Si", "atoms_in_the_bare_cut's_repeat": "Co6Si14", "nominal_thickness_nm_at_r²SCAN's_lattice": 1.77, "series": ["The (100) films of CoSi2 (fluorite) with both faces ending in Si", "Conductors' bare films of about 1.8 nm in thickness"], "about": "The ballistic conductance counts the channels that are open along the current, with the atoms at rest. It's the most that this perfect periodic structure could pass, with ideal contacts, and isn't a resistivity: a real line conducts far less once it's longer than a mean free path, and roughness can scatter its surface's states most.", "method": "Plane-wave PAW DFT in VASP, in r²SCAN, PBEsol and RPBE, at 450 eV, with the datasets Si and Co, about 15 Å of vacuum and no dipole correction. The structure is r²SCAN's, and in PBEsol and RPBE it's scaled evenly to that method's own bulk volume, without being relaxed again. The self-consistent run, which gives the work function, has a Gaussian smearing of 0.06 eV, and k-points that span 60 Å or more. In its fixed potential we took the bands and their slopes at 630 k-points in r²SCAN, on a mesh that is 3 times as fine near the Fermi level. Our own script then continued each level linearly across its cell of that mesh, found the chemical potential at 300 K, and averaged the number of open channels over the electrons' energies. The bulk's values are calculated likewise, along the same direction. The nominal thickness is that of a layer that holds the conductor's atoms at the bulk's mean volume for an atom. The excess energy is at 0 K, over as much of the bulk crystal as its atoms make, with the rest as diamond Si. That is a lower bound, as the conductor may form a richer compound before it can stand beside that element. 1 fΩ m² is 10⁻¹⁵ Ω m², and one quantum is 77.5 µS.", "structure_found_by": "It's a flat cut through the crystal. It keeps r²SCAN's bulk lattice along its plane, in the shortest repeat. PBEsol relaxed all its atoms, both as cut and from a shaken start with no symmetry. The shaken one ended no lower, to within 7 meV, so r²SCAN then relaxed the other. Longer repeats and other packings weren't searched, so it needn't be the lowest form, and a real film might reconstruct or break up. r²SCAN's relaxation has 0.1 eV of smearing, and k-points that span 40 Å or more. With those it also tried a start with parallel moments and one with mixed signs. No moment of 0.1 μB stayed that lowers the cell by 3 meV, so the final runs start with no spin.", "tests": "Our sums gave free electrons' exact conductance within 1% in one, two and three dimensions, but they can miscount at a node or a small gap, usually upwards, unless the mesh there is very fine. Several metals' bulk conductances are within about 1% of those that a second code, our DFT code, gave by another method, and CoSi's and CuAl2's within 3%. A finer mesh moved most tested bulks' by at most about 1%. In seven films, of Cu, Ru, Mo, NiAl, MoP, CoSi and NbAs, a cutoff of 600 eV, 5 Å more vacuum, denser k-points or a finer mesh for the bands moved r²SCAN's conductance by at most 1.1%, its excess energy by 0.4% and its work function by 0.03 eV (0.7%). ", "lab_check": "The conductance hasn't been checked against measurements. The work functions missed our check, on 24 clean faces of ten elements, in films of 1.5 nm or more, against Derry, Kern and Worth's recommended values (as arXiv:1902.07811 quotes them). On average r²SCAN's were 0.28 eV (5.9%) off, PBEsol's 0.20 eV (4.2%) and RPBE's 0.41 eV (8.7%), mostly too low, where our mark was 5%. Their changes between faces were 38 to 43% off, against a mark of 35%, though about 89% had the right sign.", "results": {"r²SCAN": {"ballistic_conductance_along": {"[011]": {"in_quanta_of_2e2_over_h_per_nm_of_width": 19.1, "per_area_of_the_cross_section_per_fOhm_m2": 0.835, "the_bulk's_per_fOhm_m2": 0.799, "over_the_bulk's": 1.05, "quanta_with_the_chemical_potential_shifted_by_eV": {"-0.2": 19.2, "-0.1": 19.3, "+0.1": 18.1, "+0.2": 16.9}, "conductivity_over_the_bulk's_if_all_states_had_one_lifetime": 0.901}, "[001]": {"in_quanta_of_2e2_over_h_per_nm_of_width": 19.8, "per_area_of_the_cross_section_per_fOhm_m2": 0.866, "the_bulk's_per_fOhm_m2": 0.793, "over_the_bulk's": 1.09, "quanta_with_the_chemical_potential_shifted_by_eV": {"-0.2": 19.8, "-0.1": 19.9, "+0.1": 18.9, "+0.2": 17.6}, "conductivity_over_the_bulk's_if_all_states_had_one_lifetime": 0.901}}, "density_of_states_at_the_chemical_potential_per_eV_and_atom_of_the_conductor": 0.393, "the_bulk's_density_of_states": 0.32, "work_function_eV": 4.81, "excess_energy_eV_per_atom": 0.174, "excess_energy_per_nominal_surface_J_m2": 1.98}, "PBEsol": {"lengths_scaled_by": 0.9999, "ballistic_conductance_along": {"[011]": {"in_quanta_of_2e2_over_h_per_nm_of_width": 19.3, "per_area_of_the_cross_section_per_fOhm_m2": 0.844, "the_bulk's_per_fOhm_m2": 0.804, "over_the_bulk's": 1.05, "quanta_with_the_chemical_potential_shifted_by_eV": {"-0.2": 19.4, "-0.1": 19.4, "+0.1": 18.4, "+0.2": 16.9}, "conductivity_over_the_bulk's_if_all_states_had_one_lifetime": 0.894}, "[001]": {"in_quanta_of_2e2_over_h_per_nm_of_width": 20.0, "per_area_of_the_cross_section_per_fOhm_m2": 0.874, "the_bulk's_per_fOhm_m2": 0.806, "over_the_bulk's": 1.09, "quanta_with_the_chemical_potential_shifted_by_eV": {"-0.2": 20.0, "-0.1": 20.1, "+0.1": 19.0, "+0.2": 17.5}, "conductivity_over_the_bulk's_if_all_states_had_one_lifetime": 0.894}}, "density_of_states_at_the_chemical_potential_per_eV_and_atom_of_the_conductor": 0.417, "the_bulk's_density_of_states": 0.337, "work_function_eV": 4.79, "excess_energy_eV_per_atom": 0.158, "excess_energy_per_nominal_surface_J_m2": 1.79}, "RPBE": {"lengths_scaled_by": 1.0134, "ballistic_conductance_along": {"[011]": {"in_quanta_of_2e2_over_h_per_nm_of_width": 19.1, "per_area_of_the_cross_section_per_fOhm_m2": 0.823, "the_bulk's_per_fOhm_m2": 0.783, "over_the_bulk's": 1.05, "quanta_with_the_chemical_potential_shifted_by_eV": {"-0.2": 19.2, "-0.1": 18.8, "+0.1": 17.8, "+0.2": 16.0}, "conductivity_over_the_bulk's_if_all_states_had_one_lifetime": 0.883}, "[001]": {"in_quanta_of_2e2_over_h_per_nm_of_width": 19.7, "per_area_of_the_cross_section_per_fOhm_m2": 0.849, "the_bulk's_per_fOhm_m2": 0.787, "over_the_bulk's": 1.08, "quanta_with_the_chemical_potential_shifted_by_eV": {"-0.2": 20.0, "-0.1": 19.5, "+0.1": 18.3, "+0.2": 16.5}, "conductivity_over_the_bulk's_if_all_states_had_one_lifetime": 0.883}}, "density_of_states_at_the_chemical_potential_per_eV_and_atom_of_the_conductor": 0.455, "the_bulk's_density_of_states": 0.354, "work_function_eV": 4.68, "excess_energy_eV_per_atom": 0.146, "excess_energy_per_nominal_surface_J_m2": 1.62}}, "agreement_on_the_conductance_per_area": {"[011]": {"range_across_methods_as_percent_of_their_mean": 2, "it_is": "above the bulk's in every method"}, "[001]": {"range_across_methods_as_percent_of_their_mean": 3, "it_is": "above the bulk's in every method"}}, "inside_the_film": {"about": "In r²SCAN. The shares of the conductance along [011] weigh each state by its projections on the atoms' spheres, which favour d orbitals.", "layers": 13, "spacings_of_the_top_layers_in_the_bulk_and_here_A": [[1.328, 1.3], [1.328, 1.33], [1.328, 1.314]], "percent_of_the_conductance_by_layer_from_the_top": [["Si2", 7.2], ["Co", 14.1], ["Si2", 2.8], ["Co", 10.6], ["Si2", 2.9], ["Co", 10.9], ["Si2", 2.9], ["Co", 10.9], ["Si2", 2.9], ["Co", 10.6], ["Si2", 2.8], ["Co", 14.1], ["Si2", 7.2]]}, "structure_in_r²SCAN": {"repeat_A": [[3.757, 0.0, 0.0], [0.0, 3.757, 0.0]], "currents'_directions": {"[011]": [1.0, 0.0, 0.0], "[001]": [0.707, 0.707, 0.0]}, "atoms_A": [["Si", 3.757, 1.878, 7.501], ["Si", 1.878, 0.0, 7.501], ["Co", 1.878, 1.878, 8.801], ["Si", 1.878, 0.0, 10.131], ["Si", 3.757, 1.878, 10.131], ["Co", 3.757, 0.0, 11.445], ["Si", 3.757, 1.878, 12.793], ["Si", 1.878, 0.0, 12.793], ["Co", 1.878, 1.878, 14.121], ["Si", 1.878, 0.0, 15.45], ["Si", 3.757, 1.878, 15.45], ["Co", 3.757, 0.0, 16.779], ["Si", 3.757, 1.878, 18.107], ["Si", 1.878, 0.0, 18.107], ["Co", 1.878, 1.878, 19.455], ["Si", 1.878, 0.0, 20.769], ["Si", 3.757, 1.878, 20.769], ["Co", 3.757, 0.0, 22.099], ["Si", 3.757, 1.878, 23.399], ["Si", 1.878, 0.0, 23.399]]}, "run_times": ["r²SCAN relaxation of a bulk crystal, in VASP, 4 runs (2 to 3 atoms): 14 to 49 s each on 16 vCPUs (AMD EPYC, Intel Xeon).", "r²SCAN bands of a bulk crystal, in VASP (3 atoms): 301 s on 32 vCPUs (AMD EPYC).", "PBEsol relaxation of a bulk crystal, in VASP, 4 runs (2 to 3 atoms): 5 to 26 s each on 16 vCPUs (AMD EPYC, Intel Xeon).", "PBEsol bands of a bulk crystal, in VASP (3 atoms): 138 s on 32 vCPUs (AMD EPYC).", "RPBE relaxation of a bulk crystal, in VASP, 4 runs (2 to 3 atoms): 9 to 20 s each on 16 vCPUs (AMD EPYC, Intel Xeon).", "RPBE bands of a bulk crystal, in VASP (3 atoms): 169 s on 32 vCPUs (AMD EPYC).", "PBEsol relaxation of a film, in VASP, 2 runs (20 atoms): 100 to 925 s each on 16 vCPUs (AMD EPYC, Intel Xeon).", "r²SCAN relaxation of a film, in VASP (20 atoms): 707 s on 16 vCPUs (AMD EPYC).", "r²SCAN single point of a film, in VASP, 2 runs (20 atoms): 644 to 751 s each on 16 vCPUs (AMD EPYC).", "r²SCAN bands of a film, in VASP (20 atoms): 4,961 s on 16 vCPUs (Intel Xeon).", "r²SCAN single point of a bulk crystal, in VASP, 2 runs (2 to 3 atoms): 27 to 85 s each on 16 vCPUs (AMD EPYC).", "PBEsol bands of a film, in VASP (20 atoms): 3,039 s on 16 vCPUs (AMD EPYC).", "PBEsol single point of a bulk crystal, in VASP, 2 runs (2 to 3 atoms): 9 to 26 s each on 16 vCPUs (AMD EPYC, Intel Xeon).", "RPBE bands of a film, in VASP (20 atoms): 4,678 s on 16 vCPUs (AMD EPYC).", "RPBE single point of a bulk crystal, in VASP, 2 runs (2 to 3 atoms): 9 to 27 s each on 16 vCPUs (AMD EPYC)."]}